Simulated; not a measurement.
{"conductor": "TiSi2 (C54)", "space_group": "Fddd", "boundary": "(011) twin boundary", "disorientation_deg": 88, "guest": "Mg in place of Si", "series": ["The resistance that guests add to the (011) twin boundary of TiSi2 (C54)", "The resistance that Mg adds to conductors' grain boundaries"], "method": "Landauer transmission at zero bias between two semi-infinite perfect crystals, from plane-wave PAW DFT in our DFT code, in r²SCAN, PBEsol and LAK (the meta-GGA of Lebeda, Aschebrock and Kümmel), all on one structure. The junction's potential comes from a slab of 98 atoms, with about 15 Å or more of each crystal, k-points that span 38 Å or more, a Gaussian smearing of 0.1 eV and no search for lower electronic states. Each crystal's potential comes from a bulk run of its own. The plane waves fade out smoothly around 360 eV in r²SCAN, 330 eV in PBEsol and 570 eV in LAK. The conductance per area, G, is averaged over the electrons' energies at 300 K, with the atoms at rest, and is summed over 1,355 inequivalent k-points in r²SCAN, which the program refined. With G₁ and G₂ the perfect crystals' ballistic conductances, the specific resistance is 1/G − (1/G₁ + 1/G₂)/2, a formula that takes the arriving electrons' directions to be randomised. 1 fΩ m² is 10⁻¹⁵ Ω m². Those sizes and methods are of the cell with 3.53 guests per nm². The clean boundary has the same cutoffs, in its own repeat.", "structure_found_by": "The clean boundary is flat, ordered and at 0 K. 1,394 trials on interatomic potentials, ranked by the learned potential PET-MAD, proposed its forms, at the crystal's own composition. r²SCAN relaxed the best in a periodic bicrystal, whose boundaries are about 12 Å apart, and this is the lowest that ended soundly, or the simplest that ties with it. It was then set between two perfect crystals at r²SCAN's lattice, which were held at the offset of that bicrystal's grains, and r²SCAN relaxed the 19 Å between them again, in a slab with about 7 Å or more of each. At 0.88 guests per nm², a learned potential proposed the guest's sites, r²SCAN relaxed 2 of them, and the lowest sound one was taken. Each denser cell starts from that site in a smaller repeat, with no new search, so it needn't be the lowest form at its coverage, and whether it would form wasn't calculated. Every cell was relaxed as a bicrystal with guests at one of its two boundaries, whose grains could part and slide, and then between perfect crystals as the clean one was. The guests are an ordered array, and not a random one. The dilute guest had no moment over 0.1 μB, so no cell has spin.", "tests": "On 15 ordered grain boundaries in 11 conductors, 25 Å of each crystal in the slab changed the resistance by at most 0.5%. Relaxing a region about 10 Å thicker around each of those boundaries changed its resistance by at most 2%. As a second code, SIESTA with TBtrans repeated 200 of our smaller ordered boundaries in PBEsol, on the same structures and by the same formula. Of those, 95 had a guest, and 183 were drawn at random. It gave no result on 2 more. Our DFT code's whole resistance differed from SIESTA's by a median 1.3%, and by at most 20%. In seven null tests, in which the guest was the host's own atom in a shaken supercell, the resistance came within 1.5% of the clean boundary's, and our margin for a real change is twice that. Without the refined run, what the guests add in the main method moved by a median 0.2% of the clean boundary's resistance, and by at most 3%, in 51 cells of 19 cases. A null test at copper's coherent twin was then 3.6% off, so without that run the margin is 7% at a boundary that reflects under a tenth.", "lab_check": "We found no usable measurement of what a known amount of an impurity adds to a boundary's resistance. On elemental metals' clean boundaries this method missed its lab check, as in earlier studies, since real polycrystals resisted up to several times as much.", "the_dilute_site": {"about": "In r²SCAN, PBEsol and RPBE, on r²SCAN's structures, scaled to each method's lattice, at a fixed length and at 0 K. A negative energy favours the boundary over the guest's lowest such site in the bulk. In 20 tests, twice the area moved such an energy by about 0.04 eV on average (3 to 6% of the mean size), and by 0.2 eV at most. The lab check above isn't of these energies.", "sort": "in place of Si", "distance_from_the_boundary's_plane_A": 2.02, "segregation_energy_eV": {"r²SCAN": 0.02, "PBEsol": -0.01, "RPBE": 0.01}}, "by_coverage": [{"guests_per_nm2": 0.88, "guests'_spacing_along_their_rows_and_between_those_A": [11.2, 10.1], "doubts": ["Some of these results are doubtful; see the notes after them."], "results": {"r²SCAN": {"specific_resistance_fOhm_m2": 0.977, "conductance_per_fOhm_m2": 0.3829, "perfect_crystal's_ballistic_conductance_per_fOhm_m2": 0.612, "percent_of_channels_reflected": 37.4, "program's_estimate_of_the_k_sum's_error_in_the_conductance_percent": 0.8}, "PBEsol": {"specific_resistance_fOhm_m2": 0.93, "conductance_per_fOhm_m2": 0.3897, "perfect_crystal's_ballistic_conductance_per_fOhm_m2": 0.611, "percent_of_channels_reflected": 36.2, "program's_estimate_of_the_k_sum's_error_in_the_conductance_percent": 0.7}, "LAK": {"specific_resistance_fOhm_m2": 0.957, "conductance_per_fOhm_m2": 0.3873, "perfect_crystal's_ballistic_conductance_per_fOhm_m2": 0.615, "percent_of_channels_reflected": 37.0, "program's_estimate_of_the_k_sum's_error_in_the_conductance_percent": 0.7}}, "clean_boundary's_specific_resistance_fOhm_m2": {"r²SCAN": 0.827, "PBEsol": 0.783, "LAK": 0.814}, "added_resistance_fOhm_m2": {"r²SCAN": 0.15, "PBEsol": 0.147, "LAK": 0.142}, "added_as_percent_of_the_clean": {"r²SCAN": 18, "PBEsol": 19, "LAK": 18}, "agreement": "All 3 methods with a value have it raise the resistance, by 18% to 19%.", "in_r²SCAN": {"guest's_neighbours_within_1.25_times_its_shortest_bonds_A": {"Si": [2.6, 2.62, 2.68, 2.71, 2.74, 3.08, 3.15, 3.18], "Ti": [2.69, 2.74, 2.81, 2.81, 2.89]}, "widening_over_the_clean_boundary_A": 0.04, "grains'_slide_from_the_start_A": 0.01, "largest_change_in_a_distance_under_3.5_A_from_the_start_A": 0.01, "guest's_Bader_charge_e": 1.53}, "notes_on_the_results": {"doubts": ["In r²SCAN and PBEsol and LAK this cell or the clean one lacks the second, refined self-consistent run, so their difference is less sure."]}}, {"guests_per_nm2": 3.53, "guests'_spacing_along_their_rows_and_between_those_A": [4.8, 5.9], "doubts": ["Some of these results are doubtful; see the notes after them."], "results": {"r²SCAN": {"specific_resistance_fOhm_m2": 1.63, "conductance_per_fOhm_m2": 0.3062, "perfect_crystal's_ballistic_conductance_per_fOhm_m2": 0.611, "percent_of_channels_reflected": 49.9, "program's_estimate_of_the_k_sum's_error_in_the_conductance_percent": 0.7}, "PBEsol": {"specific_resistance_fOhm_m2": 1.61, "conductance_per_fOhm_m2": 0.3084, "perfect_crystal's_ballistic_conductance_per_fOhm_m2": 0.611, "percent_of_channels_reflected": 49.5, "program's_estimate_of_the_k_sum's_error_in_the_conductance_percent": 0.7}, "LAK": {"specific_resistance_fOhm_m2": 1.6, "conductance_per_fOhm_m2": 0.3099, "perfect_crystal's_ballistic_conductance_per_fOhm_m2": 0.615, "percent_of_channels_reflected": 49.6, "program's_estimate_of_the_k_sum's_error_in_the_conductance_percent": 0.7}}, "clean_boundary's_specific_resistance_fOhm_m2": {"r²SCAN": 0.827, "PBEsol": 0.783, "LAK": 0.814}, "added_resistance_fOhm_m2": {"r²SCAN": 0.804, "PBEsol": 0.822, "LAK": 0.787}, "added_as_percent_of_the_clean": {"r²SCAN": 97, "PBEsol": 105, "LAK": 97}, "agreement": "All 3 methods with a value have it raise the resistance, by 97% to 105%.", "in_r²SCAN": {"guest's_neighbours_within_1.25_times_its_shortest_bonds_A": {"Si": [2.61, 2.65, 2.69, 2.74, 2.77, 3.14, 3.19, 3.21], "Ti": [2.72, 2.76, 2.79, 2.81, 2.89]}, "widening_over_the_clean_boundary_A": 0.17, "grains'_slide_from_the_start_A": 0.07, "largest_change_in_a_distance_under_3.5_A_from_the_start_A": 0.11, "guest's_Bader_charge_e": 1.52}, "notes_on_the_results": {"doubts": ["In r²SCAN and PBEsol and LAK this cell or the clean one lacks the second, refined self-consistent run, so their difference is less sure."]}}], "the_boundary": {"about": "In r²SCAN, for the clean boundary in the periodic bicrystal. A bond joins unlike atoms within 3.47 Å. An atom is disturbed if its neighbours lie, as a root mean square, over a tenth of the shortest bond from their places in either grain.", "lattice_constants_A": [4.779, 8.228, 8.521], "energy_J_m2": 0.273, "excess_volume_A3_per_A2": 0.12, "repeat's_area_A2": 28.3, "the_boundary's_plane_is": "a mirror", "disturbed_atoms_per_nm2": 35.3, "net_bonds_missing_per_nm2": 0.0, "shortest_distances_A": {"bicrystal": {"Si–Si": 2.31, "Si–Ti": 2.48, "Ti–Ti": 3.18}, "bulk": {"Si–Si": 2.52, "Si–Ti": 2.55, "Ti–Ti": 3.19}}}, "structure_at_3.53_guests_per_nm2": {"guest's_place_among_the_atoms_between_counted_from_0": 14, "repeat_in_the_plane_A": [[4.7789, 0.0, 0.0], [0.0, 5.9227, 0.0]], "lower_crystal": {"fills_the_heights_below_A": 2.528, "vectors_A": [[-4.7789, 0.0, 0.0], [0.0, -5.9227, 0.0], [2.3894, 2.8576, 2.9596]], "atoms_A": [["Ti", 4.182, 1.489, 5.969], ["Ti", 2.987, 1.593, 3.009], ["Si", 1.793, 0.768, -0.912], ["Si", 1.793, 2.626, 1.012], ["Si", 2.987, -0.336, 1.012], ["Si", 2.987, 3.522, 5.007]]}, "atoms_between_A": [["Ti", 1.793, 4.553, 3.006], ["Ti", 2.988, 1.59, 3.005], ["Si", 4.179, 5.48, 3.97], ["Si", 0.599, 2.518, 3.972], ["Si", 2.979, 3.506, 5.003], ["Si", 1.795, 0.562, 5.001], ["Ti", 0.607, 4.453, 5.953], ["Ti", 4.184, 1.49, 5.969], ["Si", 3.007, 5.357, 6.91], ["Si", 1.778, 2.448, 7.015], ["Si", 0.598, 0.418, 7.927], ["Si", 4.191, 3.437, 7.949], ["Ti", 3.011, 1.292, 8.909], ["Ti", 1.857, 4.419, 8.934], ["Mg", 0.607, 2.255, 10.0], ["Si", 4.271, 5.245, 10.062], ["Si", 3.023, 3.21, 10.876], ["Si", 1.902, 0.199, 10.95], ["Ti", 0.644, 4.197, 12.138], ["Ti", 4.123, 1.123, 12.182], ["Si", 2.994, 3.217, 13.229], ["Si", 1.773, 0.256, 13.256], ["Si", 0.606, 2.267, 14.084], ["Si", 4.176, 5.188, 14.124], ["Ti", 3.011, 1.327, 15.115], ["Ti", 1.787, 4.28, 15.132], ["Si", 0.602, 0.387, 16.083], ["Si", 4.201, 3.347, 16.087], ["Si", 1.804, 2.34, 17.117], ["Si", 3.001, 5.303, 17.121], ["Ti", 0.609, 4.378, 18.079], ["Ti", 4.197, 1.415, 18.081], ["Si", 3.003, 3.446, 19.039], ["Si", 1.805, 0.486, 19.039], ["Si", 4.195, 5.409, 20.073], ["Si", 0.613, 2.448, 20.073], ["Ti", 3.002, 1.519, 21.036], ["Ti", 1.806, 4.48, 21.036]], "upper_crystal": {"fills_the_heights_above_A": 21.517, "vectors_A": [[4.7789, 0.0, 0.0], [0.0, 5.9227, 0.0], [-2.3894, -2.8576, 2.9596]], "atoms_A": [["Ti", 0.612, 4.377, 18.077], ["Ti", 1.807, 4.273, 15.117], ["Si", 3.001, 5.098, 11.196], ["Si", 3.001, 3.241, 13.119], ["Si", 1.807, 6.202, 13.119], ["Si", 1.807, 2.344, 17.115]]}}, "notes_on_the_results": {"doubts": ["In r²SCAN the guest hardly binds to this boundary, if at all, so it wouldn't gather there. Its site lies 2.0 Å from the plane."]}, "run_times": ["r²SCAN relaxation between two leads, in our DFT code (66 atoms): 9 s on one H200.", "r²SCAN relaxation of a bicrystal and its third vector, in our DFT code (192 atoms): 111 s on 32 vCPUs (AMD EPYC).", "r²SCAN relaxation of a bicrystal and its third vector, in our DFT code (192 atoms): 12 s on one H200.", "r²SCAN relaxation between two leads, in our DFT code, 2 runs (66 to 264 atoms): 35 to 393 s each on 32 vCPUs (AMD EPYC, Intel Xeon).", "r²SCAN transmission in our DFT code (392 atoms): 545 s on one H100.", "PBEsol transmission in our DFT code (392 atoms): 586 s on one H100.", "LAK transmission in our DFT code (392 atoms): 892 s on one H100.", "r²SCAN transmission in our DFT code, 2 runs (98 atoms): 638 to 1,299 s each on 32 vCPUs (AMD EPYC, Intel Xeon).", "PBEsol transmission in our DFT code, 2 runs (98 atoms): 476 to 604 s each on 32 vCPUs (AMD EPYC, Intel Xeon).", "LAK transmission in our DFT code, 2 runs (98 atoms): 1,517 to 4,390 s each on 32 vCPUs (Intel Xeon).", "r²SCAN relaxation of a bicrystal and its third vector, in our DFT code, 2 runs (48 atoms): 20 to 55 s each on 16 vCPUs (AMD EPYC)."]}